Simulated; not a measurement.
{"material": "Mg₀.₃₇₅Zn₀.₆₂₅O/Mg₀.₀₆₂₅Zn₀.₉₃₇₅O on In₀.₁₂₅Ga₀.₈₇₅N(0001)", "family": "junctions of wurtzite nitrides and oxides", "design": {"substrate": "In0.125Ga0.875N", "face": "0001", "first": "Mg0.375Zn0.625O", "second": "Mg0.0625Zn0.9375O"}, "junction": "Mg₀.₃₇₅Zn₀.₆₂₅O/Mg₀.₀₆₂₅Zn₀.₉₃₇₅O on In₀.₁₂₅Ga₀.₈₇₅N(0001)", "substrate": "In0.125Ga0.875N", "face": "0001", "method": "VASP. Each layer is strained to the substrate's lattice and relaxed in r²SCAN+rVV10. Its band edges are HSE06's, plus the shift that spin–orbit coupling gives the valence edge in r²SCAN. A superlattice of the two, relaxed in r²SCAN, lines them up. An alloy's conduction edge is the centre of its lowest unfolded valley.", "check_against_measurements": {"summary": "Against ten measured wurtzite junctions, all with GaN or ZnO as one side, changes in the barrier for holes were worse than predicting none. That comes from ScAlN on GaN, which missed a second-hand value (Jin et al., 2020, as quoted by Lonergan et al., 2026) by 0.79 eV. Our DFT code gives the same barrier within 0.01, and the cause is unchecked. Scandium was left out of these rules after that was seen. The other nine missed by 0.07 on average, where their measured barriers average only 0.11 and none is over 0.25, so they miss the bar too. Of four barriers for electrons, two came out at about half the measured value, and one at over twice it. Larger barriers are unchecked, and the gaps weren't scored.", "properties": {"barrier for electrons": {"bar": "missed, with only four measured junctions against the six needed, which were 0.18 eV off on barriers that average 0.33", "least_change_taken_as_resolved": "0.35 eV"}, "barrier for holes": {"bar": "missed, with an error in a change of 0.25 eV, or 0.09 without one junction with scandium, where predicting no change has 0.17 and the bar is half of that", "least_change_taken_as_resolved": "0.35 eV"}}, "failed": {"barrier for holes, counting one junction with scandium, which was then left out of the family": "an error in a change of 0.25 eV, against a bar of 0.09 and 0.17 for predicting no change"}}, "limits": "The atoms are at rest and the interfaces abrupt. Each layer is taken as coherent and uniform, whether or not it could be grown so. This method's gaps are mostly too small, by up to about 0.3 eV in cubic III–V compounds, 0.5 in cubic II–VI ones and 0.9 in ZnO, so it can close a narrow gap that is really open. On this polar face the layers' polarisation gives them fields. The barriers are the steps at the interfaces, without those. An alloy's small cell can split its top valence bands without any strain, which lifts its valence edge. The small cell also mixes the valleys, so the conduction edge can lie 0.3 eV above the cell's lowest level, and is then uncertain by about 0.1. The line-up is the mean over two cuts of the alloy's cell, of which the first is shown.", "definition": "A barrier is the step in energy that a carrier meets in passing from the first layer into the second, as the mean of the superlattice's two interfaces. For electrons it is the second layer's conduction edge less the first's, and for holes the first layer's valence edge less the second's.", "barriers_eV": {"HSE06": {"electrons": -0.455, "holes": -0.268}, "HSE06 with spin–orbit coupling": {"electrons": -0.455, "holes": -0.281}}, "alignment_as_calculated": "of type I, with both carriers in the second layer, though its smaller barrier is near enough to zero for the method's error to change the type", "fields_along_0001_in_the_superlattices_layers_MV_per_cm": [1.0, -0.8], "first_layer": {"material": "Mg0.375Zn0.625O", "cell": "one special quasirandom structure of 32 atoms", "unstrained_a_by_Vegards_law_A": 3.231, "mean_strain_in_plane_percent": -0.12, "strain_along_growth_axis_percent": -0.42, "mean_tensile_stress_in_plane_GPa": -1.1, "mean_bond_lengths_A": {"Mg–O": 1.957, "Zn–O": 1.972}, "band_gap_eV": {"HSE06": 3.35, "HSE06 with spin–orbit coupling": 3.341}, "HSE06_valleys_above_conduction_edge_eV": {"Γ": [0.0], "U": [4.44, 4.43, 4.43], "M": [5.12, 5.12, 5.12], "K": [5.93]}, "r2SCAN_splitting_of_top_two_valence_bands_by_strain_and_the_cells_low_symmetry_eV": 0.037, "structure_before_relaxing": {"cell_A": [[6.454, 0.0, 0.0], [-3.227, 5.589, 0.0], [0.0, 0.0, 10.424]], "symbols": ["Mg", "O", "Zn", "O", "Zn", "O", "Mg", "O", "Zn", "O", "Mg", "O", "Zn", "O", "Zn", "O", "Zn", "O", "Zn", "O", "Zn", "O", "Mg", "O", "Zn", "O", "Zn", "O", "Mg", "O", "Mg", "O"], "positions_A": [[-0.0, 1.863, 1.303], [-0.0, 1.863, 3.257], [1.614, 0.932, 3.909], [1.614, 0.932, 0.651], [-0.0, 1.863, 6.515], [-0.0, 1.863, 8.469], [1.614, 0.932, 9.121], [1.614, 0.932, 5.863], [-1.614, 4.658, 1.303], [-1.614, 4.658, 3.257], [-0.0, 3.726, 3.909], [-0.0, 3.726, 0.651], [-1.614, 4.658, 6.515], [-1.614, 4.658, 8.469], [-0.0, 3.726, 9.121], [-0.0, 3.726, 5.863], [3.227, 1.863, 1.303], [3.227, 1.863, 3.257], [4.84, 0.932, 3.909], [4.84, 0.932, 0.651], [3.227, 1.863, 6.515], [3.227, 1.863, 8.469], [4.84, 0.932, 9.121], [4.84, 0.932, 5.863], [1.614, 4.658, 1.303], [1.614, 4.658, 3.257], [3.227, 3.726, 3.909], [3.227, 3.726, 0.651], [1.614, 4.658, 6.515], [1.614, 4.658, 8.469], [3.227, 3.726, 9.121], [3.227, 3.726, 5.863]]}, "structure_after_relaxing": {"cell_A": [[6.454, 0.0, 0.0], [-3.227, 5.589, 0.0], [0.0, 0.0, 10.372]], "symbols": ["Mg", "O", "Zn", "O", "Zn", "O", "Mg", "O", "Zn", "O", "Mg", "O", "Zn", "O", "Zn", "O", "Zn", "O", "Zn", "O", "Zn", "O", "Mg", "O", "Zn", "O", "Zn", "O", "Mg", "O", "Mg", "O"], "positions_A": [[-0.0, 1.858, 1.274], [-0.001, 1.875, 3.237], [1.592, 0.927, 3.887], [1.6, 0.935, 0.635], [-0.007, 1.886, 6.489], [-0.001, 1.859, 8.47], [1.623, 0.931, 9.038], [1.606, 0.928, 5.869], [-1.624, 4.669, 1.278], [-1.611, 4.654, 3.258], [-0.004, 3.724, 3.864], [0.001, 3.724, 0.681], [-1.601, 4.636, 6.475], [-1.618, 4.657, 8.453], [0.014, 3.742, 9.065], [0.013, 3.731, 5.827], [3.222, 1.845, 1.282], [3.221, 1.852, 3.262], [4.855, 0.939, 3.883], [4.849, 0.937, 0.642], [3.234, 1.863, 6.473], [3.228, 1.864, 8.453], [4.831, 0.93, 9.046], [4.847, 0.925, 5.865], [1.618, 4.672, 1.29], [1.608, 4.656, 3.273], [3.231, 3.724, 3.874], [3.221, 3.719, 0.648], [1.612, 4.654, 6.462], [1.629, 4.665, 8.425], [3.226, 3.721, 9.049], [3.222, 3.727, 5.858]]}}, "second_layer": {"material": "Mg0.0625Zn0.9375O", "cell": "one special quasirandom structure of 32 atoms", "unstrained_a_by_Vegards_law_A": 3.229, "mean_strain_in_plane_percent": -0.06, "strain_along_growth_axis_percent": -0.05, "mean_tensile_stress_in_plane_GPa": -0.3, "mean_bond_lengths_A": {"Mg–O": 1.957, "Zn–O": 1.97}, "band_gap_eV": {"HSE06": 2.627, "HSE06 with spin–orbit coupling": 2.605}, "HSE06_valleys_above_conduction_edge_eV": {"Γ": [0.0], "U": [4.74, 4.74, 4.74], "M": [5.28, 5.28, 5.28], "K": [6.69]}, "r2SCAN_splitting_of_top_two_valence_bands_by_strain_and_the_cells_low_symmetry_eV": 0.035, "structure_before_relaxing": {"cell_A": [[6.454, 0.0, 0.0], [-3.227, 5.589, 0.0], [0.0, 0.0, 10.43]], "symbols": ["Mg", "O", "Zn", "O", "Zn", "O", "Zn", "O", "Zn", "O", "Zn", "O", "Zn", "O", "Zn", "O", "Zn", "O", "Zn", "O", "Zn", "O", "Zn", "O", "Zn", "O", "Zn", "O", "Zn", "O", "Zn", "O"], "positions_A": [[-0.0, 1.863, 1.304], [-0.0, 1.863, 3.259], [1.614, 0.932, 3.911], [1.614, 0.932, 0.652], [-0.0, 1.863, 6.519], [-0.0, 1.863, 8.474], [1.614, 0.932, 9.126], [1.614, 0.932, 5.867], [-1.614, 4.658, 1.304], [-1.614, 4.658, 3.259], [-0.0, 3.726, 3.911], [-0.0, 3.726, 0.652], [-1.614, 4.658, 6.519], [-1.614, 4.658, 8.474], [-0.0, 3.726, 9.126], [-0.0, 3.726, 5.867], [3.227, 1.863, 1.304], [3.227, 1.863, 3.259], [4.84, 0.932, 3.911], [4.84, 0.932, 0.652], [3.227, 1.863, 6.519], [3.227, 1.863, 8.474], [4.84, 0.932, 9.126], [4.84, 0.932, 5.867], [1.614, 4.658, 1.304], [1.614, 4.658, 3.259], [3.227, 3.726, 3.911], [3.227, 3.726, 0.652], [1.614, 4.658, 6.519], [1.614, 4.658, 8.474], [3.227, 3.726, 9.126], [3.227, 3.726, 5.867]]}, "structure_after_relaxing": {"cell_A": [[6.454, 0.0, 0.0], [-3.227, 5.589, 0.0], [0.0, 0.0, 10.421]], "symbols": ["Mg", "O", "Zn", "O", "Zn", "O", "Zn", "O", "Zn", "O", "Zn", "O", "Zn", "O", "Zn", "O", "Zn", "O", "Zn", "O", "Zn", "O", "Zn", "O", "Zn", "O", "Zn", "O", "Zn", "O", "Zn", "O"], "positions_A": [[0.0, 1.863, 1.277], [-0.0, 1.863, 3.242], [1.606, 0.936, 3.9], [1.607, 0.935, 0.664], [0.0, 1.863, 6.515], [0.0, 1.863, 8.491], [1.621, 0.927, 9.11], [1.611, 0.933, 5.874], [-1.605, 4.663, 1.29], [-1.611, 4.659, 3.269], [0.0, 3.717, 3.9], [0.0, 3.718, 0.664], [-1.614, 4.657, 6.5], [-1.615, 4.657, 8.475], [-0.0, 3.735, 9.11], [-0.0, 3.723, 5.874], [3.227, 1.853, 1.29], [3.227, 1.861, 3.269], [4.848, 0.936, 3.9], [4.847, 0.935, 0.664], [3.227, 1.864, 6.5], [3.227, 1.865, 8.475], [4.833, 0.927, 9.11], [4.843, 0.933, 5.874], [1.605, 4.663, 1.29], [1.611, 4.659, 3.269], [3.227, 3.726, 3.893], [3.227, 3.726, 0.668], [1.614, 4.657, 6.5], [1.615, 4.657, 8.475], [3.227, 3.726, 9.113], [3.227, 3.726, 5.869]]}}, "superlattice_before_relaxing": {"cell_A": [[6.454, 0.0, 0.0], [-3.227, 5.589, 0.0], [0.0, 0.0, 31.19]], "symbols": ["Mg", "O", "Zn", "O", "Zn", "O", "Mg", "O", "Zn", "O", "Mg", "O", "Zn", "O", "Zn", "O", "Zn", "O", "Zn", "O", "Zn", "O", "Mg", "O", "Zn", "O", "Zn", "O", "Mg", "O", "Mg", "O", "Mg", "O", "Zn", "O", "Zn", "O", "Mg", "O", "Zn", "O", "Zn", "O", "Zn", "O", "Zn", "O", "Mg", "O", "Zn", "O", "Zn", "O", "Zn", "O", "Zn", "O", "Zn", "O", "Zn", "O", "Zn", "O", "Zn", "O", "Zn", "O", "Zn", "O", "Zn", "O", "Zn", "O", "Zn", "O", "Zn", "O", "Zn", "O", "Mg", "O", "Zn", "O", "Zn", "O", "Zn", "O", "Zn", "O", "Zn", "O", "Zn", "O", "Zn", "O"], "positions_A": [[-0.0, 1.858, 1.274], [-0.001, 1.875, 3.237], [1.592, 0.927, 3.887], [1.6, 0.935, 0.635], [-0.007, 1.886, 6.489], [-0.001, 1.859, 8.47], [1.623, 0.931, 9.038], [1.606, 0.928, 5.869], [-1.624, 4.669, 1.278], [-1.611, 4.654, 3.258], [-0.004, 3.724, 3.864], [0.001, 3.724, 0.681], [-1.601, 4.636, 6.475], [-1.618, 4.657, 8.453], [0.014, 3.742, 9.065], [0.013, 3.731, 5.827], [3.222, 1.845, 1.282], [3.221, 1.852, 3.262], [4.855, 0.939, 3.883], [4.849, 0.937, 0.642], [3.234, 1.863, 6.473], [3.228, 1.864, 8.453], [4.831, 0.93, 9.046], [4.847, 0.925, 5.865], [1.618, 4.672, 1.29], [1.608, 4.656, 3.273], [3.231, 3.724, 3.874], [3.221, 3.719, 0.648], [1.612, 4.654, 6.462], [1.629, 4.665, 8.425], [3.226, 3.721, 9.049], [3.222, 3.727, 5.858], [-0.0, 1.858, 11.646], [-0.001, 1.875, 13.609], [1.592, 0.927, 14.259], [1.6, 0.935, 11.007], [-1.624, 4.669, 11.651], [-1.611, 4.654, 13.631], [-0.004, 3.724, 14.236], [0.001, 3.724, 11.053], [3.222, 1.845, 11.654], [3.221, 1.852, 13.634], [4.855, 0.939, 14.255], [4.849, 0.937, 11.014], [1.618, 4.672, 11.663], [1.608, 4.656, 13.645], [3.231, 3.724, 14.246], [3.221, 3.719, 11.02], [0.0, 1.863, 16.835], [-0.0, 1.863, 18.801], [1.606, 0.936, 19.458], [1.607, 0.935, 16.222], [0.0, 1.863, 22.073], [0.0, 1.863, 24.05], [1.621, 0.927, 24.668], [1.611, 0.933, 21.433], [-1.605, 4.663, 16.849], [-1.611, 4.659, 18.827], [0.0, 3.717, 19.458], [0.0, 3.718, 16.222], [-1.614, 4.657, 22.058], [-1.615, 4.657, 24.033], [-0.0, 3.735, 24.668], [-0.0, 3.723, 21.433], [3.227, 1.853, 16.849], [3.227, 1.861, 18.827], [4.848, 0.936, 19.458], [4.847, 0.935, 16.222], [3.227, 1.864, 22.058], [3.227, 1.865, 24.033], [4.833, 0.927, 24.668], [4.843, 0.933, 21.433], [1.605, 4.663, 16.849], [1.611, 4.659, 18.827], [3.227, 3.726, 19.451], [3.227, 3.726, 16.226], [1.614, 4.657, 22.058], [1.615, 4.657, 24.033], [3.227, 3.726, 24.671], [3.227, 3.726, 21.428], [0.0, 1.863, 27.256], [-0.0, 1.863, 29.222], [1.606, 0.936, 29.879], [1.607, 0.935, 26.643], [-1.605, 4.663, 27.27], [-1.611, 4.659, 29.248], [0.0, 3.717, 29.879], [0.0, 3.718, 26.643], [3.227, 1.853, 27.27], [3.227, 1.861, 29.248], [4.848, 0.936, 29.879], [4.847, 0.935, 26.643], [1.605, 4.663, 27.269], [1.611, 4.659, 29.248], [3.227, 3.726, 29.872], [3.227, 3.726, 26.647]]}, "superlattice_after_relaxing": {"cell_A": [[6.454, 0.0, 0.0], [-3.227, 5.589, 0.0], [0.0, 0.0, 31.19]], "symbols": ["Mg", "O", "Zn", "O", "Zn", "O", "Mg", "O", "Zn", "O", "Mg", "O", "Zn", "O", "Zn", "O", "Zn", "O", "Zn", "O", "Zn", "O", "Mg", "O", "Zn", "O", "Zn", "O", "Mg", "O", "Mg", "O", "Mg", "O", "Zn", "O", "Zn", "O", "Mg", "O", "Zn", "O", "Zn", "O", "Zn", "O", "Zn", "O", "Mg", "O", "Zn", "O", "Zn", "O", "Zn", "O", "Zn", "O", "Zn", "O", "Zn", "O", "Zn", "O", "Zn", "O", "Zn", "O", "Zn", "O", "Zn", "O", "Zn", "O", "Zn", "O", "Zn", "O", "Zn", "O", "Mg", "O", "Zn", "O", "Zn", "O", "Zn", "O", "Zn", "O", "Zn", "O", "Zn", "O", "Zn", "O"], "positions_A": [[-0.005, 1.852, 1.277], [-0.005, 1.878, 3.234], [1.59, 0.929, 3.887], [1.597, 0.932, 0.659], [-0.007, 1.886, 6.49], [0.003, 1.857, 8.466], [1.629, 0.935, 9.035], [1.608, 0.932, 5.865], [-1.619, 4.658, 1.281], [-1.612, 4.653, 3.26], [-0.013, 3.721, 3.872], [-0.006, 3.707, 0.676], [-1.603, 4.64, 6.48], [-1.617, 4.662, 8.454], [0.018, 3.742, 9.064], [0.013, 3.734, 5.827], [3.221, 1.845, 1.284], [3.22, 1.855, 3.262], [4.852, 0.936, 3.886], [4.846, 0.932, 0.661], [3.236, 1.867, 6.478], [3.232, 1.866, 8.453], [4.834, 0.933, 9.045], [4.846, 0.921, 5.865], [1.605, 4.66, 1.288], [1.596, 4.652, 3.271], [3.225, 3.728, 3.88], [3.219, 3.717, 0.663], [1.607, 4.654, 6.469], [1.635, 4.669, 8.425], [3.229, 3.721, 9.046], [3.216, 3.733, 5.861], [0.004, 1.864, 11.653], [0.003, 1.897, 13.614], [1.602, 0.94, 14.251], [1.601, 0.949, 10.998], [-1.616, 4.681, 11.642], [-1.604, 4.667, 13.62], [0.003, 3.749, 14.239], [0.006, 3.724, 11.049], [3.228, 1.856, 11.643], [3.228, 1.869, 13.62], [4.855, 0.945, 14.25], [4.858, 0.948, 11.005], [1.625, 4.68, 11.651], [1.609, 4.668, 13.626], [3.23, 3.742, 14.238], [3.23, 3.73, 11.007], [0.001, 1.869, 16.851], [0.001, 1.862, 18.81], [1.609, 0.933, 19.459], [1.601, 0.939, 16.228], [-0.0, 1.859, 22.073], [-0.001, 1.858, 24.051], [1.618, 0.923, 24.673], [1.611, 0.929, 21.435], [-1.596, 4.657, 16.842], [-1.61, 4.657, 18.823], [0.001, 3.719, 19.46], [0.001, 3.709, 16.199], [-1.615, 4.653, 22.061], [-1.616, 4.652, 24.038], [-0.001, 3.728, 24.672], [-0.0, 3.721, 21.436], [3.228, 1.855, 16.841], [3.228, 1.859, 18.822], [4.846, 0.932, 19.458], [4.856, 0.94, 16.227], [3.227, 1.861, 22.061], [3.226, 1.859, 24.038], [4.834, 0.923, 24.672], [4.842, 0.929, 21.434], [1.599, 4.658, 16.839], [1.611, 4.657, 18.821], [3.227, 3.725, 19.446], [3.229, 3.728, 16.221], [1.615, 4.654, 22.061], [1.613, 4.652, 24.038], [3.226, 3.721, 24.672], [3.227, 3.723, 21.426], [-0.002, 1.858, 27.269], [-0.004, 1.86, 29.232], [1.61, 0.927, 29.876], [1.599, 0.932, 26.65], [-1.607, 4.656, 27.269], [-1.616, 4.65, 29.249], [-0.003, 3.719, 29.883], [-0.002, 3.707, 26.649], [3.225, 1.848, 27.266], [3.224, 1.856, 29.243], [4.837, 0.926, 29.877], [4.851, 0.932, 26.649], [1.602, 4.657, 27.268], [1.608, 4.651, 29.248], [3.222, 3.719, 29.874], [3.225, 3.721, 26.649]]}, "run_times": ["r²SCAN+rVV10 relaxation of a strained layer in VASP, 2 runs (32 atoms): 1,726 to 2,301 s each on 16 vCPUs (AMD EPYC).", "r²SCAN and HSE06 levels of a strained layer in VASP, 2 runs (32 atoms): 2,703 to 4,174 s each on 16 vCPUs (AMD EPYC, Intel Xeon).", "r²SCAN levels of a strained layer, without and with spin–orbit coupling, in VASP, 2 runs (32 atoms): 837 to 1,233 s each on 16 vCPUs (AMD EPYC, Intel Xeon).", "r²SCAN relaxation of the superlattice in VASP, 2 runs (96 atoms): 1,925 to 2,754 s each on 60 vCPUs (AMD EPYC, Intel Xeon)."]}